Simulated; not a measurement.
{"step": "Si3H8* → SiH3SiHSiH3* + H*", "covered_by": "iPr-amd*, 2 in the cell, or 1.3 a nm²", "abbreviations": {"iPr-amd": "N,N'-diisopropylacetamidinate, C8H17N2"}, "face": "NiSi(111)", "about": "Part of a network of reactions for the thermal atomic layer deposition of NiSi on itself. The slab was cut from the crystal at rev-vdW-DF2's lattice (a = 5.156, b = 3.364, c = 5.600 Å), and is 8.2 Å thick, with its lowest 57% of atoms held and Ni and Si outermost. In rev-vdW-DF2 it had the lowest surface energy, by only 1 to 3%, of 39 endings of 9 low-index faces that aren't polar, each in its smallest cell, at chemical potentials midway between those of the film's equilibria with its two neighbouring solids. In rev-vdW-DF2's tests of this slab with Cl, CO and an adatom, a finer k-mesh than the energies' moved an energy of adsorption by up to 0.01 eV (0.8%), a wider cell (where the site was the same) by 0.009 eV (0.7%), and more held layers by 0.03 eV (2.3%), where the percentages are of those energies' mean size.", "method": "Plane-wave PAW DFT in our DFT code. rev-vdW-DF2 made the structures and vibrations, from starts that learned potentials proposed, and r²SCAN+rVV10, optB88-vdW and RPBE are single points on those structures. optB88-vdW is close kin to rev-vdW-DF2, so their agreement shows little. RPBE has no dispersion, so it binds large fragments too weakly, to the slab and to each other. A star marks what is adsorbed. Energies are electronic, with no zero-point energy unless they say so. PET-MAD ran with D3 dispersion. The slab is Ni56Si64, with its lowest 68 atoms held, in a cell of 1.54 nm² by 27.5 Å, with a dipole correction. Its k-mesh is 2×2 shifted for structures and 3×3 shifted for energies, which are extrapolated from a Gaussian smearing of 0.2 eV. Each energy had a search for lower electronic states. rev-vdW-DF2's also tested for a magnet, and the other methods have spin only where it found one. In a bond or a structure the slab's atoms are marked (s) and the layer's (l), and z is from the slab's highest atom under the layer alone. Atoms count as bonded within 1.22 times the sum of their covalent radii plus 0.1 Å, and hollows of different stacking aren't told apart. Wavenumbers are with the slab held still, so by the reduced mass the stretch of a bond to one of its atoms is too low, by up to about half where that atom is much the lighter. The layer is held still too, so the stretch of a heavy atom's bond to one of its light atoms can be several times too low. The layer's copies are spectators, and whatever the equation names is added to them. Every structure has that same count, which stay whole on the slab but are arranged anew, and its energy is taken against the layer alone, as its own search arranged it, which needn't be the lowest way. What is added can squeeze the spectators into the rest of a small cell, which can cost more than on a wide face at this coverage. Only a metal atom that is added, bare or in a complex, may bond to spectators, and not if one of its ligands is their like. Any other bond to one counts as another species, and so as another step. Whether such a layer would form, or last at a process's temperature, isn't tested here. Each reactant and product is at its lowest found, in a cell of its own with the whole layer. But Si3H8* was sought by landing the free molecule, so a lower form may lie behind a barrier. A path may pass through such a form, and the values still count from the given one.", "the_layer_alone_in_rev-vdW-DF2": {"copies_by_their_bonds": {"N to 1 Ni; N to 1 Si": 2}}, "search": "The learned potential PET-MAD began 18 scans and 40 guesses with the bonds half made, tried tops in 112 further arrangements of the spectators, and refined the lowest. DFT tried 3 of its lowest paths, and a lower one may exist. Moves between sites, of the spectators too, are taken to be faster than the step.", "known_errors": ["Against 15 barriers of small molecules on Ru, Rh, Ir and NiAl, derived from measurements (three are those of functionals that match molecular beams, one of them RPBE), the mean absolute error was 0.41 eV (46% of the mean size) in rev-vdW-DF2, 0.50 (55%) in r²SCAN+rVV10, 0.35 (39%) in optB88-vdW and 0.16 (18%) in RPBE. On average rev-vdW-DF2 put the 7 from the gas 0.56 eV (77%) too low, the 5 splittings on the surface 0.29 eV (31%) too low and the 3 recombinations 0.28 eV (22%) too high. In rev-vdW-DF2, 29 differences between them of over 0.2 eV (0.87 on average) were 58% off, and 86% had the right sign. So rev-vdW-DF2 missed our pass mark (0.2 eV and 25%, with differences under 50% off and 85% right in sign). RPBE met it. Trends between faces are barely tested. No measured case had a halogen, a precursor or a large ligand, or was on Mo or a silicide.", "That check is of clean faces. Among spectators only two values were checked, water's binding among O on Ru and CO's barrier to burning among O on Rh (with 0.44 of a layer, against the measured 0.5), and the mean absolute error was 0.18 eV (20% of the mean size) in rev-vdW-DF2, 0.33 (37%) in r²SCAN+rVV10, 0.18 (21%) in optB88-vdW and 0.27 (30%) in RPBE. These are too few for a pass.", "A lower arrangement may exist. A fragment that is no step's reactant has seldom had such a start.", "Of 161 random states and tops on covered faces, a search twice as long from another seed found one lower by over 0.1 eV for 29 (18%), by 1.12 eV at most, and only a higher one for 25. It found one for 1 of the 2 that had none.", "In 14 random cases with no spin in the narrower cells, VASP's r²SCAN+rVV10 gave the saddles' heights over their two ends within 0.008 eV of this program's on average (1.0% of their mean size), and 0.04 eV at worst."], "outcome": "The top is a saddle that was converged on DFT's forces, with a negative curvature along its mode. DFT relaxations from its two sides gave the structures before and after it. Those could stop at 0.05 eV/Å, so either may be a shelf and no true minimum.", "top_above_the_reactants_eV": {"covered": {"rev-vdW-DF2": 0.46, "r²SCAN+rVV10": 0.42, "optB88-vdW": 0.56, "RPBE": 1.13, "range": "0.71 eV, 111% of their mean size (0.14 eV without RPBE)"}}, "top_above_the_free_molecule_eV": {"covered": {"rev-vdW-DF2": -0.06, "r²SCAN+rVV10": -0.09, "optB88-vdW": -0.12, "RPBE": 1.41, "range": "1.53 eV, 364% of their mean size (0.06 eV without RPBE)", "signs": "differ, but only by RPBE's"}}, "top_above_the_products_eV": {"covered": {"rev-vdW-DF2": 1.61, "r²SCAN+rVV10": 1.9, "optB88-vdW": 1.66, "RPBE": 1.26, "range": "0.64 eV, 40% of their mean size (0.29 eV without RPBE)"}}, "reaction_energy_eV": {"covered": {"rev-vdW-DF2": -1.15, "r²SCAN+rVV10": -1.48, "optB88-vdW": -1.1, "RPBE": -0.13, "range": "1.35 eV, 140% of their mean size (0.38 eV without RPBE)", "signs": "agree"}, "clean": {"rev-vdW-DF2": -1.34, "r²SCAN+rVV10": -1.53, "optB88-vdW": -1.34, "RPBE": -1.32}}, "rates": {"about": "By transition-state theory, at kT/h over the highest in free energy of the top and the two sides, with no tunnelling, diffusion or count of equivalent paths. Where two fragments meet, a constant is per site, and is to be multiplied by both coverages. The adsorbate's atoms vibrate harmonically on a rigid slab, with imaginary modes and those under 50 cm⁻¹ raised to that, which understates the entropy of what is loosely bound. They leave out the layer's own vibrations and the entropy of its arrangements.", "°C": [200, 300, 400], "forward": {"rev-vdW-DF2_zero_point_change_to_the_top_eV": -0.06, "rev-vdW-DF2_prefactor_over_the_top_at_300_°C_per_s": "2.4e+11", "log10_rate_constant_per_s": {"rev-vdW-DF2": [7.1, 7.9, 8.4], "r²SCAN+rVV10": [7.6, 8.3, 8.8], "optB88-vdW": [6.0, 7.0, 7.7], "RPBE": [0.0, 2.0, 3.4], "range": [7.6, 6.3, 5.4], "range_without_RPBE": [1.6, 1.3, 1.1]}}, "backward": {"rev-vdW-DF2_zero_point_change_to_the_top_eV": -0.07, "rev-vdW-DF2_prefactor_over_the_top_at_300_°C_per_s": "1.0e+13", "log10_rate_constant_per_s": {"rev-vdW-DF2": [-3.5, -0.6, 1.5], "r²SCAN+rVV10": [-6.6, -3.1, -0.7], "optB88-vdW": [-4.1, -1.0, 1.1], "RPBE": [0.3, 2.5, 4.1], "range": [6.9, 5.6, 4.8], "range_without_RPBE": [3.1, 2.5, 2.2]}}, "from_the_gas": {"about": "Of an ideal gas that is trapped at every collision, and then either leaves or takes this step, on 15 sites a nm². It assumes a free way to where the path begins, which may be a ready hole in the layer, so the real chance may be orders of magnitude lower.", "collisions_per_site_and_s_at_10_Pa": [8400.0, 7600.0, 7000.0], "log10_chance_per_collision_if_the_way_in_is_free": {"rev-vdW-DF2": [-4.5, -4.5, -4.5], "r²SCAN+rVV10": [-4.1, -4.2, -4.2], "optB88-vdW": [-3.7, -3.9, -3.9], "RPBE": [-20.0, -17.3, -15.4], "range": [16.3, 13.4, 11.5], "range_without_RPBE": [0.8, 0.6, 0.6]}}}, "in_rev-vdW-DF2": {"apart": {"Si3H8*": "it lies clear of the slab", "H*": "H to 1 Si", "SiH3SiHSiH3*": "Si to 1 Si"}, "along_the_path": {"before": {"eV_against_the_top_on_the_structures_mesh": -0.49, "parting_Si5–H6_Å": 1.5, "bonded": "it lies clear of the slab"}, "top": {"eV_against_the_top_on_the_structures_mesh": 0.0, "parting_Si5–H6_Å": 2.12, "bonded": "Si to 1 Ni and 1 Si; H to 1 Ni"}, "after": {"eV_against_the_top_on_the_structures_mesh": -0.68, "parting_Si5–H6_Å": 3.88, "bonded": "Si to 1 Si; H to 1 Ni and 1 Si"}}, "at_the_top": {"bonds_to_the_slab_Å": {"Si5–Ni(s)": [2.42], "Si5–Si(s)": [2.65], "H6–Ni(s)": [1.5]}, "own_bonds_Å": {"Si1–H2": 1.5, "Si1–H3": 1.49, "Si1–H4": 1.5, "Si1–Si5": 2.37, "Si5–H7": 1.52, "Si5–Si8": 2.37, "Si8–H9": 1.5, "Si8–H10": 1.5, "Si8–H11": 1.5}, "bader_charge_e": -0.18, "bader_charges_e": {"Si1": 1.84, "Si5": 0.88, "Si8": 1.82}, "work_function_eV": {"the_layer_alone": 3.34, "with_it": 3.73}, "wavenumbers_cm-1": "289i 63 73 89 104 120 148 194 200 253 369 392 403 429 461 484 521 655 700 821 845 910 916 921 927 1799 1985 2094 2107 2112 2121 2133 2154", "to_the_nearest_spectators_Å": ["Si1–H(l) 2.90", "Si8–H(l) 3.14"], "structure_Å": "Si1 0.00 0.00 3.86; H2 0.80 -1.13 4.44; H3 -1.37 -0.52 3.56; H4 -0.13 1.02 4.96; Si5 1.15 1.06 2.08; H6 2.21 -0.55 1.21; H7 0.46 2.42 2.02; Si8 2.99 1.61 3.47; H9 4.14 2.26 2.78; H10 3.49 0.38 4.17; H11 2.52 2.54 4.55; Ni(s) 1.98 0.25 -0.04; Si(s) -0.33 0.28 0.04; H(l) -0.59 -2.57 2.65; H(l) 5.23 -0.30 2.38"}}, "notes": ["On the clean face's lowest proposed path DFT found no saddle, as it only falls towards the products, so there is no top to compare.", "Some of the clean face's values are from a cell of another width.", "In RPBE the reactant lies above the free molecule at this structure, so barriers and rates from that state mean little there."], "doubts": ["Some of these results are doubtful; see the notes after them."], "notes_on_the_results": {"doubts": ["In rev-vdW-DF2 2 of 4 starts of Si3H8* didn't stay as they were. The lowest of those became SiH3SiH2SiH2* + H*, 0.83 eV below the given state, which may be short-lived.", "On PET-MAD 9 of 56 starts of Si3H8* broke up, so it may split where it reaches the slab, as most of those starts put it in a ready hole in the layer. Its state is only the lowest that stayed whole.", "In rev-vdW-DF2 3 of 5 starts of Si3H8* on the clean face didn't stay as they were. The lowest of those became SiH3SiH2SiH2* + H*, 0.87 eV below the given state, which may be short-lived.", "In rev-vdW-DF2 1 of 4 starts of SiH3SiHSiH3* didn't stay as they were. The lowest of those became SiH3SiHSiH2* + H*, 0.72 eV below the given state, which may be short-lived."]}, "run_times": ["a search for a fragment's layers with the learned potential PET-MAD (228 atoms): 4,192 s on 16 vCPUs (AMD EPYC).", "anneals by molecular dynamics, and relaxations with a learned potential, and not DFT (174 atoms): 88 s on one shared H100.", "relaxations with a learned potential, and not DFT (174 atoms): 2 s on one shared H100.", "rev-vdW-DF2 relaxation of a slab in our DFT code, 5 runs (174 atoms): 279 to 653 s each on 16 vCPUs (AMD EPYC).", "rev-vdW-DF2 single point on a slab in our DFT code, with a search for lower electronic states, 3 runs (174 to 185 atoms): 90 to 1,047 s each on 16 vCPUs (AMD EPYC).", "a search for a fragment's poses with the learned potential PET-MAD (131 atoms): 1,126 s on 16 vCPUs (AMD EPYC).", "a search for a step's saddles with the learned potential PET-MAD, 2 runs (131 to 185 atoms): 2,014 to 5,153 s each on 16 vCPUs (AMD EPYC).", "a search for a fragment's poses among spectators with the learned potential PET-MAD (185 atoms): 2,876 s on 16 vCPUs (Intel Xeon).", "rev-vdW-DF2 search for a saddle and its ends in our DFT code, with the learned potential PET-MAD choosing the steps (185 atoms): 3,954 s on 16 vCPUs (AMD EPYC).", "r²SCAN+rVV10 single point on a slab in our DFT code, with a search for lower electronic states, 2 runs (174 to 185 atoms): 348 to 541 s each on 16 vCPUs (AMD EPYC).", "optB88-vdW single point on a slab in our DFT code, with a search for lower electronic states, 2 runs (174 to 185 atoms): 138 to 154 s each on 16 vCPUs (AMD EPYC).", "RPBE single point on a slab in our DFT code, with a search for lower electronic states, 2 runs (174 to 185 atoms): 115 to 186 s each on 16 vCPUs (AMD EPYC, Intel Xeon).", "rev-vdW-DF2 force constants of an adsorbate by finite differences in our DFT code, 2 runs (185 atoms): 825 to 2,368 s each on 16 vCPUs (AMD EPYC, Intel Xeon)."]}